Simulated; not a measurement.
{"formula": "MgPt5Zn4", "space_group": "P4/mmm", "property": "electric field gradients and quadrupole couplings", "method": {"name": "r²SCAN", "program": "dft", "known_error": "These runs use's own PAW data, which differ from the ground state's."}, "notes": ["The gradients are for atoms at rest. Vzz is the tensor's principal value of largest size. A coupling is the size of eQVzz/h, for the isotope's tabulated quadrupole moment Q (Stone, IAEA, INDC(NDS)-0833, 2021). A site's number counts its element's sites in the structure's order.", "Spin–orbit coupling is left out, which can move the gradients at and beside Pt. In our tests it moved some heavy elements' by next to nothing, and Bi's in Bi₂Se₃ by over half."], "caution": "Some of these results are doubtful; see the notes after them.", "structure": {"cell": {"a": 2.877, "c": 17.393}, "sites": [["Mg", "1a", 0, 0, 0], ["Pt", "1d", 0.5, 0.5, 0.5], ["Pt", "2h", 0.5, 0.5, 0.1069], ["Pt", "2h", 0.5, 0.5, 0.3026], ["Zn", "2g", 0, 0, 0.2043], ["Zn", "2g", 0, 0, 0.4013]], "relaxed_in": "r²SCAN", "starting_structure": "a calculated one from the Alexandria database"}, "values": {"sites": {"Mg": {"Vzz_1e21_V_per_m2": -0.88, "asymmetry": 0.0, "isotope": "25Mg", "quadrupole_coupling_size_MHz": 4.23, "highest_NQR_line_MHz": 1.27}, "Pt1": {"Vzz_1e21_V_per_m2": 17.3, "asymmetry": 0.0, "Vzz_axis": "along c"}, "Pt2": {"Vzz_1e21_V_per_m2": 22.0, "asymmetry": 0.0, "Vzz_axis": "along c"}, "Pt3": {"Vzz_1e21_V_per_m2": 17.0, "asymmetry": 0.0, "Vzz_axis": "along c"}, "Zn1": {"Vzz_1e21_V_per_m2": -2.28, "asymmetry": 0.0, "isotope": "67Zn", "quadrupole_coupling_size_MHz": 6.71, "highest_NQR_line_MHz": 2.01}, "Zn2": {"Vzz_1e21_V_per_m2": -1.97, "asymmetry": 0.0, "isotope": "67Zn", "quadrupole_coupling_size_MHz": 5.81, "highest_NQR_line_MHz": 1.74}}}, "ground_state": {"method": "r²SCAN", "program": "dft", "energy_above_hull_meV_per_atom": 6, "magnetic_order": "none"}, "notes_on_the_results": {"notes": ["By Löwdin's projections in the DFT code, Pt1's d orbitals hold 9.32 electrons, and dxy + dx²−y² − (dxz + dyz)/2 − dz² is −0.06, with z along the axis of Vzz; Pt2's d orbitals hold 9.35 electrons, and dxy + dx²−y² − (dxz + dyz)/2 − dz² is −0.07, with z along the axis of Vzz; Pt3's d orbitals hold 9.32 electrons, and dxy + dx²−y² − (dxz + dyz)/2 − dz² is −0.06, with z along the axis of Vzz. These counts move charge from anions to cations, so they compare only between sites with like neighbours, and to about 0.03 electron. A positive imbalance makes Vzz more positive, but uneven p orbitals, which aren't counted, often outweigh it.", "The gradient at Pt1, Pt2 and Pt3 is what is left of large parts that cancel.", "At Mg, Zn1 and Zn2, a coarser mesh of k-points may change the gradient by up to a quarter, or by 0.04 × 10²¹ V/m² where it is small.", "We haven't compared a gradient at Pt1, Pt2 and Pt3 with measurement, so the known error doesn't cover it."]}, "run_times": {"this_property": ["r²SCAN single point with electric field gradients (10 atoms, 2,700 k-points): 1.8 min on 4 vCPUs (Intel Xeon).", "r²SCAN single point with electric field gradients on a coarser k-mesh as a check (10 atoms, 1,296 k-points): 40 s on 4 vCPUs (Intel Xeon).", "r²SCAN single point (10 atoms, 576 k-points): 20 s on 4 vCPUs (AMD EPYC).", "Together these used 11 vCPU-minutes."]}}